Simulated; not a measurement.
{"material": "YZn₁₂ on Si(001)", "family": "metallic compounds on silicon and germanium", "design": {"semiconductor": "Si", "face": "(001)", "contact": "YZn12"}, "name": "YZn₁₂ on Si(001)", "semiconductor": "Si", "semiconductor_face": "(001)", "contact": "YZn12", "contact_structure": "relaxed from COD 1527707", "contact_space_group": "I4/mmm", "spin": "none, so any magnetic order is left out", "terminating_element": null, "segregated_element": null, "method": "Periodic cells of alternating semiconductor and contact, each with two interfaces and its own orientation of the contact, which takes the strain. The learned potential PET-MAD chose each cell's endings and arrangement. Our DFT code then relaxed all but the semiconductor's middle in r²SCAN (PAW, 480 eV). A barrier joins r²SCAN's Fermi level to the bulk's HSE06 band edges through the electrostatic potential in that middle, with spin–orbit coupling in the valence edge. It and the interface energy are means of the cell's two interfaces. The interface energy is against the bulk semiconductor and the strained contact, whose strain energy is the learned potential's, at the chemical potentials given, which are in the middle of any range that is left free, and against the pure element for any added atoms. That with no reservoir has each cell at the potentials that favour it least, of those that the two crystals allow. A relaxation has settled once its forces are under 0.12 eV/Å and the next step promises under 0.03 eV, or once they are under 0.35 eV/Å and two steps have gained under 0.03 eV.", "check_against_measurements": {"summary": "This method failed its comparison with measurements on such contacts. Against published barriers of 12 compound contacts on Si and Ge, half of them sputtered nitrides and most with one reading, it was 0.30 eV off (root mean square). The difference between two contacts was 0.36 eV off, which is worse than the 0.26 eV of predicting none, and had the right sign in only 7 of 18 pairs that differ by 0.2 eV or more. Three of the nitrides, including the worst miss, had an amorphous layer at the interface, which the calculation lacks, but it fails without them too. SiGe and interface energies are unchecked. So these values are this method's, and aren't known to be a real contact's.", "properties": {}}, "notes": ["every interface is clean and at 0 K; the search lets the outer 3 to 4 Å of each crystal mix, which for a reactive metal can take up most or all of the contact, as that may be only 11 Å thick", "the search is short and can miss the lowest arrangement, and the barriers have no image lowering or band bending", "the k-mesh is shifted to leave out the zone's centre, so states at a band's very edge aren't sampled; a negative barrier means that the Fermi level lies in the band, and its size is rough", "VASP supplied the band edges' small steps from the k-mesh to the true extrema, and the spin–orbit shift"], "electron_barrier_eV": 0.37, "hole_barrier_eV": 0.75, "hse06_band_gap_eV": 1.12, "interface_energy_J_per_m2": 1.02, "interface_energy_with_no_reservoir_J_per_m2": 1.34, "values_are": "means over the cells", "cells_without_a_result": 0, "barrier_standard_error_eV": 0.08, "barrier_standard_error_is": "from the 0.14 eV by which such a contact's cells usually scatter", "chemical_potentials_against_the_elements_eV": {"Si": 0.0, "Y": -1.42, "Zn": -0.12}, "cells": [{"contact_face": "(310)", "contact_strains_percent": [5.9, -1.6], "area_angstrom2": 74.0, "formula": "Si84Y6Zn52", "electron_barrier_eV": 0.44, "hole_barrier_eV": 0.68, "interface_energy_J_per_m2": 1.03, "rough_electron_barriers_at_the_semiconductors_upper_and_lower_faces_from_the_field_in_its_middle_eV": [0.5, 0.38], "k_mesh": [6, 2, 1], "largest_force_eV_per_angstrom": 0.06, "relaxation_settled": true, "thickest_mixed_layer_angstrom": 0.6, "contact_atoms": 58, "contact_atoms_over_3.6_angstrom_from_the_semiconductors": 34, "structure_from_the_learned_potential": {"lattice_angstrom": [[3.846, 3.846, 0.0], [-11.539, 7.693, 0.0], [3.558, -3.971, 35.462]], "species": ["Zn", "Zn", "Zn", "Y", "Zn", "Zn", "Zn", "Zn", "Zn", "Zn", "Zn", "Zn", "Zn", "Zn", "Zn", "Y", "Zn", "Y", "Si", "Si", "Si", "Si", "Zn", "Si", "Si", "Si", "Si", "Si", "Si", "Si", "Si", "Si", "Si", "Si", "Si", "Si", "Si", "Si", "Si", "Si", "Si", "Si", "Si", "Si", "Si", "Si", "Si", "Si", "Si", "Si", "Si", "Si", "Si", "Si", "Si", "Si", "Si", "Si", "Si", "Si", "Si", "Si", "Si", "Si", "Si", "Si", "Si", "Si", "Si", "Si", "Si", "Si", "Si", "Si", "Si", "Si", "Si", "Si", "Si", "Si", "Si", "Si", "Si", "Si", "Si", "Si", "Si", "Si", "Si", "Si", "Si", "Si", "Si", "Si", "Si", "Si", "Si", "Si", "Si", "Si", "Si", "Si", "Si", "Zn", "Zn", "Y", "Zn", "Zn", "Zn", "Zn", "Zn", "Zn", "Zn", "Zn", "Zn", "Zn", "Zn", "Zn", "Zn", "Y", "Zn", "Zn", "Zn", "Zn", "Zn", "Zn", "Zn", "Zn", "Zn", "Zn", "Zn", "Y", "Zn", "Zn", "Zn", "Zn", "Zn", "Zn", "Zn", "Zn", "Zn", "Zn"], "cartesian_positions_angstrom": [[-1.518, 1.163, -15.987], [-0.153, 5.723, -15.664], [-1.841, 3.754, -15.691], [-7.729, 7.787, -15.707], [-2.761, 6.301, -15.308], [-4.479, 8.504, -15.132], [-5.721, 5.722, -14.701], [0.823, 1.169, -14.834], [2.812, 2.932, -14.719], [0.361, 3.54, -14.33], [-3.99, 3.95, -14.128], [-6.37, 10.397, -13.751], [-5.976, 7.918, -13.276], [-1.765, 4.962, -13.226], [-2.379, 7.541, -13.007], [-1.865, 1.824, -12.977], [-7.808, 6.119, -12.94], [-9.299, 9.327, -12.256], [0.014, 3.836, -11.744], [-3.982, 3.807, -11.719], [-7.607, 11.504, -11.657], [-4.281, 7.647, -11.486], [-6.937, 7.705, -11.089], [0.013, 5.742, -10.318], [-0.027, 1.936, -10.272], [-3.88, 5.676, -10.276], [-7.725, 5.666, -10.161], [-7.594, 9.773, -10.05], [-1.929, 5.752, -8.935], [-1.944, 1.931, -8.887], [1.917, 1.964, -8.854], [-5.76, 5.715, -8.854], [-5.706, 9.67, -8.727], [-1.924, 3.856, -7.523], [1.908, 3.881, -7.492], [-1.923, 7.643, -7.498], [-5.762, 7.665, -7.481], [-9.603, 7.756, -7.436], [3.837, 3.854, -6.121], [-3.838, 7.68, -6.123], [-7.674, 7.702, -6.106], [-0.013, 3.852, -6.132], [-3.845, 3.84, -6.137], [0.0, 1.923, -4.76], [-7.693, 5.77, -4.76], [-7.693, 9.616, -4.76], [0.0, 5.77, -4.76], [-3.846, 5.77, -4.76], [-5.77, 9.616, -3.4], [-1.923, 5.77, -3.4], [-5.77, 5.77, -3.4], [1.923, 1.923, -3.4], [-1.923, 1.923, -3.4], [-9.616, 7.693, -2.04], [-1.923, 7.693, -2.04], [-5.77, 7.693, -2.04], [1.923, 3.846, -2.04], [-1.923, 3.846, -2.04], [-3.846, 7.693, -0.68], [0.0, 3.846, -0.68], [-3.846, 3.846, -0.68], [-7.693, 7.693, -0.68], [3.846, 3.846, -0.68], [-7.693, 5.77, 0.68], [0.0, 5.77, 0.68], [-3.846, 5.77, 0.68], [-7.693, 9.616, 0.68], [0.0, 1.923, 0.68], [-1.923, 5.77, 2.04], [1.923, 1.923, 2.04], [-1.923, 1.923, 2.04], [-5.77, 5.77, 2.04], [-5.77, 9.616, 2.04], [-1.923, 7.693, 3.4], [1.923, 3.846, 3.4], [-1.923, 3.846, 3.4], [-5.77, 7.693, 3.4], [-9.616, 7.693, 3.4], [0.0, 3.846, 4.76], [-7.693, 7.693, 4.76], [3.846, 3.846, 4.76], [-3.846, 3.846, 4.76], [-3.846, 7.693, 4.76], [-0.006, 5.772, 6.14], [-7.756, 9.612, 6.1], [-0.002, 1.916, 6.138], [-3.781, 5.772, 6.108], [-7.691, 5.772, 6.132], [-5.846, 9.642, 7.422], [-5.687, 5.778, 7.427], [-1.932, 1.89, 7.491], [-9.635, 9.555, 7.534], [-1.9, 5.809, 7.556], [-5.777, 7.716, 8.743], [-1.942, 3.812, 8.868], [1.922, 3.803, 8.86], [-9.676, 7.616, 8.913], [-5.742, 3.952, 8.925], [-3.899, 8.476, 10.045], [-7.668, 7.088, 10.058], [0.016, 3.668, 10.256], [-7.751, 11.235, 10.294], [-3.794, 4.115, 10.364], [-1.144, 5.74, 10.76], [-3.549, 6.451, 11.414], [-2.066, 1.843, 11.516], [-8.025, 9.042, 11.615], [-5.758, 7.751, 11.67], [1.023, 2.18, 11.985], [-5.655, 5.326, 12.686], [-7.793, 11.389, 12.687], [-0.614, 4.181, 13.164], [-1.489, 6.626, 13.025], [-3.103, 4.45, 12.913], [-6.019, 9.713, 13.295], [-7.421, 6.896, 13.49], [-9.294, 8.687, 13.917], [1.652, 3.64, 14.241], [-0.329, 1.897, 14.293], [-4.099, 7.608, 14.257], [-3.072, 2.27, 14.425], [-4.705, 4.345, 14.879], [-7.55, 11.056, 15.275], [-2.063, 5.478, 15.274], [-7.053, 8.554, 15.534], [-8.915, 6.622, 15.64], [-0.297, 3.904, 16.084], [-6.415, 6.09, 15.885], [-1.542, 1.138, 16.411], [-3.319, 3.13, 16.818], [-2.164, 7.603, 16.962], [1.648, 1.805, 17.025], [-4.063, 5.69, 16.903], [-4.803, 8.266, 17.131], [-6.752, 10.154, 17.592], [-1.734, 5.236, 17.923], [-7.808, 7.536, 17.943], [-1.213, 2.767, 18.423], [0.721, 4.693, 18.414], [-6.056, 5.88, 18.486], [3.197, 4.138, 18.766], [-3.361, 6.842, 19.052]]}, "structure_relaxed_in_r2scan": {"lattice_angstrom": [[3.846, 3.846, 0.0], [-11.539, 7.693, 0.0], [3.575, -3.998, 35.531]], "species": ["Zn", "Zn", "Zn", "Y", "Zn", "Zn", "Zn", "Zn", "Zn", "Zn", "Zn", "Zn", "Zn", "Zn", "Zn", "Y", "Zn", "Y", "Si", "Si", "Si", "Si", "Zn", "Si", "Si", "Si", "Si", "Si", "Si", "Si", "Si", "Si", "Si", "Si", "Si", "Si", "Si", "Si", "Si", "Si", "Si", "Si", "Si", "Si", "Si", "Si", "Si", "Si", "Si", "Si", "Si", "Si", "Si", "Si", "Si", "Si", "Si", "Si", "Si", "Si", "Si", "Si", "Si", "Si", "Si", "Si", "Si", "Si", "Si", "Si", "Si", "Si", "Si", "Si", "Si", "Si", "Si", "Si", "Si", "Si", "Si", "Si", "Si", "Si", "Si", "Si", "Si", "Si", "Si", "Si", "Si", "Si", "Si", "Si", "Si", "Si", "Si", "Si", "Si", "Si", "Si", "Si", "Si", "Zn", "Zn", "Y", "Zn", "Zn", "Zn", "Zn", "Zn", "Zn", "Zn", "Zn", "Zn", "Zn", "Zn", "Zn", "Zn", "Y", "Zn", "Zn", "Zn", "Zn", "Zn", "Zn", "Zn", "Zn", "Zn", "Zn", "Zn", "Y", "Zn", "Zn", "Zn", "Zn", "Zn", "Zn", "Zn", "Zn", "Zn", "Zn"], "cartesian_positions_angstrom": [[-1.528, 1.152, -15.95], [-0.153, 5.743, -15.649], [-1.843, 3.762, -15.688], [-7.726, 7.795, -15.673], [-2.772, 6.315, -15.33], [-4.475, 8.506, -15.17], [-5.724, 5.684, -14.747], [0.816, 1.186, -14.794], [2.818, 2.925, -14.692], [0.365, 3.556, -14.28], [-3.952, 3.991, -14.096], [-6.341, 10.393, -13.752], [-5.915, 7.88, -13.285], [-1.723, 4.993, -13.25], [-2.394, 7.539, -13.025], [-1.873, 1.854, -12.923], [-7.762, 6.07, -12.976], [-9.322, 9.322, -12.217], [0.0, 3.855, -11.724], [-4.041, 3.796, -11.692], [-7.645, 11.5, -11.687], [-4.268, 7.654, -11.462], [-6.93, 7.699, -11.122], [-0.007, 5.745, -10.296], [-0.029, 1.934, -10.273], [-3.897, 5.674, -10.267], [-7.715, 5.677, -10.149], [-7.571, 9.76, -10.077], [-1.948, 5.748, -8.917], [-1.946, 1.93, -8.882], [1.937, 1.952, -8.871], [-5.765, 5.701, -8.83], [-5.699, 9.667, -8.724], [-1.924, 3.852, -7.516], [1.909, 3.866, -7.503], [-1.925, 7.637, -7.48], [-5.766, 7.662, -7.482], [-9.608, 7.753, -7.44], [3.832, 3.854, -6.123], [-3.847, 7.68, -6.119], [-7.677, 7.703, -6.107], [-0.01, 3.851, -6.133], [-3.844, 3.836, -6.13], [0.0, 1.923, -4.76], [-7.693, 5.77, -4.76], [-7.693, 9.616, -4.76], [0.0, 5.77, -4.76], [-3.846, 5.77, -4.76], [-5.77, 9.616, -3.4], [-1.923, 5.77, -3.4], [-5.77, 5.77, -3.4], [1.923, 1.923, -3.4], [-1.923, 1.923, -3.4], [-9.616, 7.693, -2.04], [-1.923, 7.693, -2.04], [-5.77, 7.693, -2.04], [1.923, 3.846, -2.04], [-1.923, 3.846, -2.04], [-3.846, 7.693, -0.68], [0.0, 3.846, -0.68], [-3.846, 3.846, -0.68], [-7.693, 7.693, -0.68], [3.846, 3.846, -0.68], [-7.693, 5.77, 0.68], [0.0, 5.77, 0.68], [-3.846, 5.77, 0.68], [-7.693, 9.616, 0.68], [0.0, 1.923, 0.68], [-1.923, 5.77, 2.04], [1.923, 1.923, 2.04], [-1.923, 1.923, 2.04], [-5.77, 5.77, 2.04], [-5.77, 9.616, 2.04], [-1.923, 7.693, 3.4], [1.923, 3.846, 3.4], [-1.923, 3.846, 3.4], [-5.77, 7.693, 3.4], [-9.616, 7.693, 3.4], [0.0, 3.846, 4.76], [-7.693, 7.693, 4.76], [3.846, 3.846, 4.76], [-3.846, 3.846, 4.76], [-3.846, 7.693, 4.76], [-0.007, 5.776, 6.13], [-7.756, 9.614, 6.093], [-0.003, 1.915, 6.132], [-3.779, 5.768, 6.097], [-7.694, 5.771, 6.126], [-5.846, 9.639, 7.407], [-5.693, 5.772, 7.404], [-1.934, 1.899, 7.478], [-9.636, 9.542, 7.521], [-1.898, 5.813, 7.539], [-5.785, 7.706, 8.702], [-1.925, 3.826, 8.858], [1.926, 3.8, 8.827], [-9.667, 7.604, 8.914], [-5.747, 3.949, 8.903], [-3.925, 8.447, 10.008], [-7.647, 7.056, 10.054], [0.041, 3.678, 10.23], [-7.768, 11.169, 10.259], [-3.784, 4.138, 10.321], [-1.104, 5.748, 10.816], [-3.58, 6.446, 11.408], [-2.04, 1.852, 11.487], [-8.043, 9.026, 11.593], [-5.778, 7.758, 11.712], [1.024, 2.27, 12.015], [-5.659, 5.353, 12.777], [-7.755, 11.435, 12.643], [-0.68, 4.208, 13.268], [-1.553, 6.642, 13.053], [-3.148, 4.432, 12.855], [-6.056, 9.699, 13.34], [-7.451, 6.88, 13.54], [-9.284, 8.714, 13.948], [1.674, 3.663, 14.229], [-0.297, 1.899, 14.301], [-4.103, 7.633, 14.287], [-3.072, 2.295, 14.41], [-4.693, 4.335, 14.915], [-7.535, 11.058, 15.265], [-2.016, 5.559, 15.324], [-7.041, 8.567, 15.581], [-8.921, 6.623, 15.689], [-0.293, 3.904, 16.1], [-6.403, 6.094, 15.919], [-1.524, 1.16, 16.413], [-3.355, 3.093, 16.861], [-2.155, 7.625, 17.047], [1.658, 1.806, 17.054], [-4.041, 5.693, 16.926], [-4.807, 8.256, 17.188], [-6.719, 10.146, 17.662], [-1.724, 5.236, 17.982], [-7.799, 7.538, 17.96], [-1.205, 2.753, 18.434], [0.738, 4.695, 18.435], [-6.042, 5.889, 18.553], [3.196, 4.118, 18.826], [-3.369, 6.841, 19.128]]}}, {"contact_face": "(110)", "contact_strains_percent": [5.9, 2.7], "area_angstrom2": 103.6, "formula": "Si112Y11Zn88", "electron_barrier_eV": 0.32, "hole_barrier_eV": 0.8, "interface_energy_J_per_m2": 0.98, "k_mesh": [6, 2, 1], "largest_force_eV_per_angstrom": 0.053, "relaxation_settled": true, "thickest_mixed_layer_angstrom": 1.4, "contact_atoms": 99, "contact_atoms_over_3.6_angstrom_from_the_semiconductors": 69, "structure_from_the_learned_potential": {"lattice_angstrom": [[3.846, 3.846, 0.0], [-15.386, 11.539, 0.0], [-1.278, -0.647, 37.254]], "species": ["Zn", "Zn", "Zn", "Zn", "Zn", "Zn", "Zn", "Zn", "Y", "Y", "Zn", "Zn", "Zn", "Y", "Zn", "Zn", "Zn", "Zn", "Zn", "Zn", "Si", "Si", "Si", "Si", "Si", "Si", "Si", "Y", "Si", "Si", "Si", "Si", "Si", "Si", "Si", "Si", "Si", "Si", "Si", "Si", "Si", "Si", "Si", "Si", "Si", "Si", "Si", "Si", "Si", "Si", "Si", "Si", "Si", "Si", "Si", "Si", "Si", "Si", "Si", "Si", "Si", "Si", "Si", "Si", "Si", "Si", "Si", "Si", "Si", "Si", "Si", "Si", "Si", "Si", "Si", "Si", "Si", "Si", "Si", "Si", "Si", "Si", "Si", "Si", "Si", "Si", "Si", "Si", "Si", "Si", "Si", "Si", "Si", "Si", "Si", "Si", "Si", "Si", "Si", "Si", "Si", "Si", "Si", "Si", "Si", "Si", "Si", "Si", "Si", "Si", "Si", "Si", "Si", "Si", "Si", "Si", "Si", "Si", "Si", "Si", "Si", "Si", "Si", "Si", "Si", "Si", "Y", "Si", "Si", "Si", "Si", "Si", "Si", "Si", "Zn", "Zn", "Zn", "Zn", "Zn", "Zn", "Y", "Zn", "Zn", "Zn", "Y", "Y", "Zn", "Zn", "Zn", "Zn", "Zn", "Zn", "Zn", "Zn", "Zn", "Zn", "Zn", "Zn", "Zn", "Zn", "Zn", "Zn", "Zn", "Zn", "Zn", "Zn", "Zn", "Zn", "Zn", "Zn", "Zn", "Zn", "Zn", "Zn", "Zn", "Zn", "Zn", "Zn", "Zn", "Zn", "Zn", "Zn", "Zn", "Zn", "Y", "Y", "Y", "Zn", "Zn", "Zn", "Zn", "Zn", "Zn", "Zn", "Zn", "Zn", "Zn", "Zn", "Zn", "Zn", "Zn", "Zn", "Zn", "Zn", "Zn", "Zn", "Zn", "Zn", "Zn", "Zn", "Zn"], "cartesian_positions_angstrom": [[-6.149, 9.853, -14.121], [-1.374, 1.27, -14.01], [-10.521, 10.298, -13.956], [-4.236, 7.912, -13.956], [-12.582, 12.297, -13.871], [-3.335, 3.265, -13.903], [-1.876, 7.543, -13.124], [-3.79, 5.611, -12.758], [-6.99, 6.839, -12.772], [-0.556, 4.353, -12.699], [-10.183, 8.056, -12.568], [2.608, 3.065, -12.461], [-8.252, 9.955, -12.564], [-9.649, 13.12, -12.424], [0.739, 1.064, -12.287], [-1.806, 1.703, -11.592], [-5.778, 9.551, -11.637], [-3.824, 7.86, -11.438], [-12.331, 11.761, -11.328], [-3.819, 3.44, -11.395], [-10.442, 10.194, -11.254], [-11.699, 13.861, -10.33], [-3.793, 5.686, -10.243], [-7.576, 8.622, -10.217], [-0.028, 2.665, -10.153], [0.036, 5.201, -9.973], [-7.595, 6.168, -9.997], [-7.724, 11.569, -9.889], [-9.662, 13.59, -9.135], [-9.573, 9.556, -8.979], [1.894, 2.049, -8.886], [-1.939, 5.722, -8.803], [-5.642, 5.744, -8.789], [-5.708, 9.541, -8.797], [-1.868, 1.926, -8.752], [-9.675, 11.598, -7.615], [-13.461, 11.568, -7.609], [-9.673, 7.677, -7.467], [-1.902, 7.662, -7.475], [-1.967, 3.846, -7.413], [-5.704, 7.649, -7.419], [1.991, 3.862, -7.405], [-7.773, 11.554, -6.152], [-3.798, 7.692, -6.086], [-7.69, 7.692, -6.14], [0.008, 3.852, -6.115], [-3.87, 3.841, -6.08], [-11.562, 11.539, -6.184], [0.074, -0.005, -6.114], [-11.539, 9.616, -4.76], [-3.846, 9.616, -4.76], [-7.693, 9.616, -4.76], [0.0, 5.77, -4.76], [-3.846, 5.77, -4.76], [-11.539, 13.462, -4.76], [0.0, 1.923, -4.76], [-5.77, 9.616, -3.4], [-1.923, 5.77, -3.4], [-5.77, 5.77, -3.4], [1.923, 1.923, -3.4], [-1.923, 1.923, -3.4], [-9.616, 9.616, -3.4], [-9.616, 13.462, -3.4], [-9.616, 7.693, -2.04], [-1.923, 7.693, -2.04], [-5.77, 7.693, -2.04], [1.923, 3.846, -2.04], [-1.923, 3.846, -2.04], [-9.616, 11.539, -2.04], [-13.462, 11.539, -2.04], [-3.846, 7.693, -0.68], [0.0, 3.846, -0.68], [-3.846, 3.846, -0.68], [-11.539, 11.539, -0.68], [0.0, 0.0, -0.68], [-7.693, 7.693, -0.68], [-7.693, 11.539, -0.68], [-3.846, 9.616, 0.68], [0.0, 5.77, 0.68], [-3.846, 5.77, 0.68], [-11.539, 13.462, 0.68], [0.0, 1.923, 0.68], [-7.693, 9.616, 0.68], [-11.539, 9.616, 0.68], [-1.923, 5.77, 2.04], [1.923, 1.923, 2.04], [-1.923, 1.923, 2.04], [-9.616, 9.616, 2.04], [-9.616, 13.462, 2.04], [-5.77, 5.77, 2.04], [-5.77, 9.616, 2.04], [-1.923, 7.693, 3.4], [1.923, 3.846, 3.4], [-1.923, 3.846, 3.4], [-9.616, 11.539, 3.4], [-13.462, 11.539, 3.4], [-5.77, 7.693, 3.4], [-9.616, 7.693, 3.4], [0.0, 3.846, 4.76], [-11.539, 11.539, 4.76], [0.0, 0.0, 4.76], [-7.693, 7.693, 4.76], [-7.693, 11.539, 4.76], [-3.846, 3.846, 4.76], [-3.846, 7.693, 4.76], [-0.034, 5.769, 6.185], [-11.54, 13.459, 6.137], [-0.082, 1.938, 6.149], [-7.719, 9.61, 6.08], [-11.494, 9.614, 6.086], [-3.78, 5.764, 6.113], [-3.838, 9.62, 6.114], [-5.707, 5.777, 7.41], [-9.554, 13.406, 7.415], [-5.816, 9.607, 7.41], [-9.599, 9.576, 7.476], [1.862, 1.902, 7.462], [-1.933, 5.788, 7.611], [-1.987, 1.974, 7.609], [-5.724, 7.689, 8.755], [-13.413, 11.455, 8.787], [-9.497, 11.504, 8.792], [-9.636, 7.633, 8.803], [-1.96, 7.809, 8.889], [1.958, 3.779, 8.97], [-1.979, 3.959, 9.131], [-0.039, 1.945, 9.887], [-11.456, 11.935, 9.989], [-7.665, 7.111, 9.977], [-3.883, 8.42, 10.154], [-11.426, 14.388, 10.199], [-7.646, 11.445, 10.244], [-4.012, 4.229, 10.326], [1.088, 4.414, 11.246], [-7.685, 9.2, 11.388], [-0.797, 5.985, 11.345], [-11.496, 9.776, 11.43], [-13.473, 11.462, 11.632], [-5.653, 7.46, 11.599], [-3.104, 6.831, 12.305], [-1.959, 3.488, 12.424], [3.28, 4.179, 12.551], [-5.07, 4.971, 12.47], [1.352, 2.278, 12.554], [-8.236, 6.255, 12.712], [-10.847, 12.603, 12.766], [-7.642, 11.368, 12.753], [-9.567, 9.452, 13.152], [-7.159, 9.012, 13.881], [-1.025, 6.504, 13.882], [-11.945, 9.834, 13.936], [1.02, 4.514, 13.956], [-5.208, 7.023, 14.016], [-13.857, 11.776, 14.11], [-12.508, 14.192, 14.741], [-10.023, 7.518, 14.885], [-3.491, 5.088, 14.65], [-9.064, 11.328, 14.926], [-2.801, 8.403, 14.669], [-0.294, 2.095, 14.723], [-11.816, 11.686, 15.682], [-5.328, 9.003, 15.677], [-2.861, 2.628, 15.583], [-9.933, 13.65, 15.738], [-7.281, 7.12, 15.62], [-0.959, 4.557, 15.587], [1.651, 3.999, 16.511], [-11.161, 9.177, 16.472], [-4.723, 6.455, 16.485], [-7.984, 9.607, 16.443], [-1.577, 7.044, 16.439], [-14.458, 12.269, 16.559], [-9.941, 11.686, 17.408], [-3.365, 9.014, 17.284], [-0.915, 2.632, 17.316], [-11.896, 13.616, 17.35], [-9.205, 7.142, 17.355], [-2.861, 4.564, 17.288], [-9.594, 9.416, 18.571], [-3.13, 6.795, 18.616], [3.218, 4.262, 18.687], [1.313, 2.317, 18.652], [-7.667, 11.336, 18.593], [-5.046, 4.851, 18.632], [-12.798, 10.697, 18.663], [-6.339, 8.112, 18.596], [0.052, 5.526, 18.625], [-9.884, 11.623, 19.97], [-3.48, 9.07, 19.846], [-0.859, 2.637, 19.936], [-11.853, 13.56, 19.974], [-9.329, 7.215, 19.916], [-2.79, 4.553, 19.881], [-14.415, 12.203, 20.83], [-8.034, 9.705, 20.689], [-1.57, 7.035, 20.784], [-11.157, 9.155, 20.754], [-4.702, 6.606, 20.76], [1.638, 3.874, 20.786], [-9.94, 13.554, 21.678], [-7.341, 7.225, 21.496], [-0.882, 4.557, 21.636], [-11.845, 11.626, 21.689], [-5.386, 9.117, 21.554], [-2.775, 2.589, 21.581], [-0.253, 2.008, 22.603], [-9.264, 11.074, 22.525], [-2.639, 8.746, 22.327], [-9.927, 7.785, 22.5], [-3.584, 4.975, 22.366], [-12.468, 14.085, 22.622]]}, "structure_relaxed_in_r2scan": {"lattice_angstrom": [[3.846, 3.846, 0.0], [-15.386, 11.539, 0.0], [-1.296, -0.667, 37.335]], "species": ["Zn", "Zn", "Zn", "Zn", "Zn", "Zn", "Zn", "Zn", "Y", "Y", "Zn", "Zn", "Zn", "Y", "Zn", "Zn", "Zn", "Zn", "Zn", "Zn", "Si", "Si", "Si", "Si", "Si", "Si", "Si", "Y", "Si", "Si", "Si", "Si", "Si", "Si", "Si", "Si", "Si", "Si", "Si", "Si", "Si", "Si", "Si", "Si", "Si", "Si", "Si", "Si", "Si", "Si", "Si", "Si", "Si", "Si", "Si", "Si", "Si", "Si", "Si", "Si", "Si", "Si", "Si", "Si", "Si", "Si", "Si", "Si", "Si", "Si", "Si", "Si", "Si", "Si", "Si", "Si", "Si", "Si", "Si", "Si", "Si", "Si", "Si", "Si", "Si", "Si", "Si", "Si", "Si", "Si", "Si", "Si", "Si", "Si", "Si", "Si", "Si", "Si", "Si", "Si", "Si", "Si", "Si", "Si", "Si", "Si", "Si", "Si", "Si", "Si", "Si", "Si", "Si", "Si", "Si", "Si", "Si", "Si", "Si", "Si", "Si", "Si", "Si", "Si", "Si", "Si", "Y", "Si", "Si", "Si", "Si", "Si", "Si", "Si", "Zn", "Zn", "Zn", "Zn", "Zn", "Zn", "Y", "Zn", "Zn", "Zn", "Y", "Y", "Zn", "Zn", "Zn", "Zn", "Zn", "Zn", "Zn", "Zn", "Zn", "Zn", "Zn", "Zn", "Zn", "Zn", "Zn", "Zn", "Zn", "Zn", "Zn", "Zn", "Zn", "Zn", "Zn", "Zn", "Zn", "Zn", "Zn", "Zn", "Zn", "Zn", "Zn", "Zn", "Zn", "Zn", "Zn", "Zn", "Zn", "Zn", "Y", "Y", "Y", "Zn", "Zn", "Zn", "Zn", "Zn", "Zn", "Zn", "Zn", "Zn", "Zn", "Zn", "Zn", "Zn", "Zn", "Zn", "Zn", "Zn", "Zn", "Zn", "Zn", "Zn", "Zn", "Zn", "Zn"], "cartesian_positions_angstrom": [[-6.149, 9.861, -14.157], [-1.36, 1.276, -14.043], [-10.504, 10.33, -13.984], [-4.21, 7.9, -13.985], [-12.588, 12.363, -13.954], [-3.328, 3.299, -13.925], [-1.873, 7.552, -13.044], [-3.777, 5.614, -12.754], [-7.019, 6.85, -12.778], [-0.525, 4.351, -12.714], [-10.211, 8.065, -12.591], [2.718, 3.109, -12.451], [-8.28, 9.982, -12.576], [-9.619, 13.122, -12.417], [0.777, 1.175, -12.341], [-1.788, 1.736, -11.609], [-5.82, 9.526, -11.657], [-3.887, 7.859, -11.438], [-12.316, 11.808, -11.408], [-3.752, 3.44, -11.4], [-10.48, 10.203, -11.288], [-11.688, 13.819, -10.282], [-3.798, 5.684, -10.224], [-7.544, 8.614, -10.154], [-0.043, 2.697, -10.132], [0.029, 5.191, -9.955], [-7.622, 6.18, -9.986], [-7.718, 11.545, -9.871], [-9.645, 13.567, -9.114], [-9.59, 9.565, -8.985], [1.872, 2.046, -8.877], [-1.947, 5.713, -8.797], [-5.653, 5.732, -8.796], [-5.709, 9.514, -8.776], [-1.874, 1.919, -8.747], [-9.689, 11.597, -7.598], [-13.483, 11.555, -7.61], [-9.663, 7.671, -7.458], [-1.908, 7.654, -7.472], [-1.97, 3.841, -7.408], [-5.702, 7.621, -7.406], [1.987, 3.851, -7.396], [-7.773, 11.555, -6.151], [-3.8, 7.689, -6.079], [-7.69, 7.686, -6.133], [0.006, 3.853, -6.113], [-3.873, 3.841, -6.079], [-11.585, 11.536, -6.181], [0.068, -0.008, -6.107], [-11.539, 9.616, -4.76], [-3.846, 9.616, -4.76], [-7.693, 9.616, -4.76], [0.0, 5.77, -4.76], [-3.846, 5.77, -4.76], [-11.539, 13.462, -4.76], [0.0, 1.923, -4.76], [-5.77, 9.616, -3.4], [-1.923, 5.77, -3.4], [-5.77, 5.77, -3.4], [1.923, 1.923, -3.4], [-1.923, 1.923, -3.4], [-9.616, 9.616, -3.4], [-9.616, 13.462, -3.4], [-9.616, 7.693, -2.04], [-1.923, 7.693, -2.04], [-5.77, 7.693, -2.04], [1.923, 3.846, -2.04], [-1.923, 3.846, -2.04], [-9.616, 11.539, -2.04], [-13.462, 11.539, -2.04], [-3.846, 7.693, -0.68], [0.0, 3.846, -0.68], [-3.846, 3.846, -0.68], [-11.539, 11.539, -0.68], [0.0, 0.0, -0.68], [-7.693, 7.693, -0.68], [-7.693, 11.539, -0.68], [-3.846, 9.616, 0.68], [0.0, 5.77, 0.68], [-3.846, 5.77, 0.68], [-11.539, 13.462, 0.68], [0.0, 1.923, 0.68], [-7.693, 9.616, 0.68], [-11.539, 9.616, 0.68], [-1.923, 5.77, 2.04], [1.923, 1.923, 2.04], [-1.923, 1.923, 2.04], [-9.616, 9.616, 2.04], [-9.616, 13.462, 2.04], [-5.77, 5.77, 2.04], [-5.77, 9.616, 2.04], [-1.923, 7.693, 3.4], [1.923, 3.846, 3.4], [-1.923, 3.846, 3.4], [-9.616, 11.539, 3.4], [-13.462, 11.539, 3.4], [-5.77, 7.693, 3.4], [-9.616, 7.693, 3.4], [0.0, 3.846, 4.76], [-11.539, 11.539, 4.76], [0.0, 0.0, 4.76], [-7.693, 7.693, 4.76], [-7.693, 11.539, 4.76], [-3.846, 3.846, 4.76], [-3.846, 7.693, 4.76], [-0.048, 5.767, 6.179], [-11.538, 13.456, 6.129], [-0.081, 1.938, 6.147], [-7.719, 9.61, 6.076], [-11.494, 9.612, 6.077], [-3.78, 5.761, 6.105], [-3.84, 9.622, 6.111], [-5.706, 5.772, 7.394], [-9.551, 13.39, 7.402], [-5.817, 9.606, 7.404], [-9.602, 9.575, 7.466], [1.875, 1.898, 7.451], [-1.946, 5.783, 7.607], [-1.998, 1.979, 7.591], [-5.721, 7.684, 8.744], [-13.407, 11.435, 8.769], [-9.502, 11.5, 8.786], [-9.642, 7.633, 8.788], [-1.974, 7.812, 8.872], [1.95, 3.79, 8.97], [-1.956, 3.952, 9.111], [-0.03, 1.925, 9.85], [-11.47, 11.944, 9.972], [-7.668, 7.109, 9.945], [-3.889, 8.462, 10.126], [-11.399, 14.382, 10.145], [-7.646, 11.446, 10.211], [-3.999, 4.198, 10.277], [1.057, 4.422, 11.26], [-7.616, 9.202, 11.378], [-0.779, 6.024, 11.381], [-11.56, 9.775, 11.418], [-13.508, 11.444, 11.64], [-5.637, 7.504, 11.599], [-3.064, 6.932, 12.324], [-1.923, 3.494, 12.397], [3.258, 4.199, 12.536], [-4.976, 5.015, 12.446], [1.326, 2.284, 12.557], [-8.211, 6.261, 12.702], [-10.868, 12.605, 12.755], [-7.62, 11.373, 12.731], [-9.562, 9.456, 13.053], [-7.153, 9.039, 13.88], [-1.046, 6.558, 13.932], [-11.926, 9.816, 13.944], [1.051, 4.531, 13.966], [-5.212, 7.02, 14.023], [-13.865, 11.778, 14.13], [-12.458, 14.234, 14.756], [-9.994, 7.554, 14.866], [-3.451, 5.118, 14.644], [-9.072, 11.291, 14.889], [-2.796, 8.429, 14.686], [-0.33, 2.065, 14.715], [-11.811, 11.688, 15.679], [-5.338, 9.016, 15.669], [-2.86, 2.648, 15.594], [-9.911, 13.629, 15.74], [-7.29, 7.13, 15.616], [-0.932, 4.551, 15.584], [1.667, 4.023, 16.514], [-11.217, 9.124, 16.495], [-4.727, 6.474, 16.503], [-7.928, 9.649, 16.454], [-1.613, 7.026, 16.455], [-14.454, 12.263, 16.582], [-9.936, 11.689, 17.417], [-3.393, 9.019, 17.3], [-0.92, 2.64, 17.331], [-11.894, 13.611, 17.357], [-9.21, 7.132, 17.367], [-2.844, 4.592, 17.291], [-9.598, 9.412, 18.562], [-3.133, 6.798, 18.683], [3.216, 4.264, 18.703], [1.308, 2.327, 18.677], [-7.67, 11.329, 18.627], [-5.049, 4.848, 18.625], [-12.788, 10.694, 18.695], [-6.339, 8.11, 18.626], [0.051, 5.525, 18.632], [-9.895, 11.607, 20.004], [-3.477, 9.078, 19.88], [-0.867, 2.647, 19.98], [-11.851, 13.567, 20.014], [-9.321, 7.219, 19.959], [-2.809, 4.543, 19.911], [-14.437, 12.183, 20.859], [-8.036, 9.699, 20.72], [-1.492, 7.104, 20.81], [-11.153, 9.16, 20.794], [-4.762, 6.548, 20.792], [1.634, 3.894, 20.81], [-9.931, 13.544, 21.719], [-7.322, 7.205, 21.549], [-0.899, 4.566, 21.69], [-11.847, 11.632, 21.72], [-5.378, 9.113, 21.619], [-2.791, 2.599, 21.63], [-0.265, 2.009, 22.632], [-9.296, 11.05, 22.58], [-2.673, 8.701, 22.41], [-9.907, 7.805, 22.54], [-3.578, 4.998, 22.443], [-12.447, 14.098, 22.678]]}}, {"contact_face": "(100)", "contact_strains_percent": [5.9, -6.7], "area_angstrom2": 88.8, "formula": "Si102Y9Zn81", "electron_barrier_eV": 0.34, "hole_barrier_eV": 0.78, "interface_energy_J_per_m2": 1.06, "rough_electron_barriers_at_the_semiconductors_upper_and_lower_faces_from_the_field_in_its_middle_eV": [0.24, 0.45], "k_mesh": [6, 2, 1], "largest_force_eV_per_angstrom": 0.074, "relaxation_settled": true, "thickest_mixed_layer_angstrom": 0.3, "contact_atoms": 90, "contact_atoms_over_3.6_angstrom_from_the_semiconductors": 66, "structure_from_the_learned_potential": {"lattice_angstrom": [[3.846, 3.846, 0.0], [-11.539, 11.539, 0.0], [4.006, -7.641, 38.939]], "species": ["Zn", "Zn", "Zn", "Zn", "Zn", "Zn", "Zn", "Zn", "Zn", "Zn", "Zn", "Zn", "Zn", "Zn", "Zn", "Zn", "Y", "Zn", "Zn", "Y", "Zn", "Zn", "Zn", "Zn", "Zn", "Zn", "Zn", "Si", "Si", "Si", "Si", "Si", "Si", "Si", "Si", "Si", "Si", "Si", "Si", "Si", "Si", "Si", "Si", "Si", "Si", "Si", "Si", "Si", "Si", "Si", "Si", "Si", "Si", "Si", "Si", "Si", "Si", "Si", "Si", "Si", "Si", "Si", "Si", "Si", "Si", "Si", "Si", "Si", "Si", "Si", "Si", "Si", "Si", "Si", "Si", "Si", "Si", "Si", "Si", "Si", "Si", "Si", "Si", "Si", "Si", "Si", "Si", "Si", "Si", "Si", "Si", "Si", "Si", "Si", "Si", "Si", "Si", "Si", "Si", "Si", "Si", "Si", "Si", "Si", "Si", "Si", "Si", "Si", "Si", "Si", "Si", "Si", "Si", "Si", "Si", "Si", "Si", "Si", "Si", "Si", "Si", "Si", "Si", "Si", "Si", "Si", "Y", "Si", "Si", "Si", "Zn", "Zn", "Zn", "Zn", "Zn", "Zn", "Y", "Zn", "Zn", "Y", "Zn", "Zn", "Zn", "Zn", "Zn", "Zn", "Zn", "Zn", "Zn", "Zn", "Zn", "Zn", "Zn", "Zn", "Zn", "Zn", "Zn", "Zn", "Zn", "Zn", "Zn", "Zn", "Zn", "Zn", "Y", "Y", "Zn", "Zn", "Zn", "Zn", "Zn", "Zn", "Zn", "Zn", "Zn", "Zn", "Zn", "Zn", "Zn", "Zn", "Zn", "Zn", "Zn", "Zn", "Zn", "Zn", "Zn", "Zn", "Zn", "Zn", "Y", "Y"], "cartesian_positions_angstrom": [[-1.356, 7.817, -16.762], [-7.234, 13.475, -16.71], [-4.443, 10.453, -16.29], [1.288, 4.676, -16.186], [-3.922, 8.016, -15.935], [-6.833, 11.031, -15.896], [-1.117, 5.186, -15.796], [-0.168, 0.469, -15.667], [-5.908, 6.269, -15.738], [-2.913, 3.248, -15.68], [-8.691, 8.984, -15.649], [-9.272, 11.428, -15.659], [1.811, 2.346, -15.601], [-3.516, 5.645, -15.333], [-6.264, 8.734, -14.939], [-0.545, 2.828, -14.624], [-1.667, 7.556, -13.87], [-5.302, 11.018, -13.74], [0.616, 5.481, -13.692], [-7.273, 13.434, -13.675], [-8.053, 10.437, -13.578], [-10.123, 12.397, -13.47], [-4.511, 8.573, -13.239], [-6.593, 6.734, -13.212], [-2.467, 4.114, -13.135], [1.738, 3.323, -13.024], [-4.196, 6.07, -12.814], [-0.373, 4.007, -11.822], [3.744, 3.924, -11.762], [-6.871, 11.421, -11.545], [-4.368, 11.458, -11.458], [-0.548, 7.765, -11.299], [-3.113, 7.721, -11.295], [-0.069, 2.015, -10.421], [-7.565, 13.483, -10.402], [-7.633, 9.581, -10.246], [-0.084, 5.738, -10.195], [-3.837, 9.616, -10.083], [-3.843, 5.821, -10.021], [-9.599, 13.468, -9.067], [1.919, 5.775, -8.931], [-9.581, 9.687, -8.906], [-5.78, 9.524, -8.788], [-5.781, 5.861, -8.723], [-1.908, 5.713, -8.73], [1.947, 3.82, -7.594], [-9.621, 11.606, -7.556], [-5.776, 11.562, -7.543], [-1.913, 7.702, -7.456], [-1.916, 3.773, -7.447], [-5.785, 7.714, -7.341], [-7.747, 7.696, -6.097], [-7.701, 11.557, -6.159], [-3.838, 3.841, -6.102], [-3.823, 7.697, -6.083], [-11.541, 11.543, -6.164], [0.041, 3.828, -6.148], [-7.693, 9.616, -4.76], [-7.693, 13.462, -4.76], [-3.846, 5.77, -4.76], [-3.846, 9.616, -4.76], [0.0, 1.923, -4.76], [0.0, 5.77, -4.76], [-5.77, 5.77, -3.4], [-5.77, 9.616, -3.4], [-1.923, 1.923, -3.4], [-1.923, 5.77, -3.4], [-9.616, 9.616, -3.4], [-9.616, 13.462, -3.4], [-5.77, 7.693, -2.04], [-5.77, 11.539, -2.04], [-1.923, 3.846, -2.04], [-1.923, 7.693, -2.04], [-9.616, 11.539, -2.04], [1.923, 3.846, -2.04], [-3.846, 3.846, -0.68], [-3.846, 7.693, -0.68], [-11.539, 11.539, -0.68], [0.0, 3.846, -0.68], [-7.693, 7.693, -0.68], [-7.693, 11.539, -0.68], [-3.846, 5.77, 0.68], [-3.846, 9.616, 0.68], [0.0, 1.923, 0.68], [0.0, 5.77, 0.68], [-7.693, 9.616, 0.68], [-7.693, 13.462, 0.68], [-1.923, 1.923, 2.04], [-1.923, 5.77, 2.04], [-9.616, 9.616, 2.04], [-9.616, 13.462, 2.04], [-5.77, 5.77, 2.04], [-5.77, 9.616, 2.04], [-1.923, 3.846, 3.4], [-1.923, 7.693, 3.4], [-9.616, 11.539, 3.4], [1.923, 3.846, 3.4], [-5.77, 7.693, 3.4], [-5.77, 11.539, 3.4], [-11.539, 11.539, 4.76], [0.0, 3.846, 4.76], [-7.693, 7.693, 4.76], [-7.693, 11.539, 4.76], [-3.846, 3.846, 4.76], [-3.846, 7.693, 4.76], [0.083, 1.914, 6.138], [-0.01, 5.765, 6.134], [-7.75, 9.613, 6.114], [-7.697, 13.476, 6.185], [-3.869, 5.766, 6.043], [-3.852, 9.622, 6.128], [-5.816, 9.643, 7.416], [1.974, 5.692, 7.407], [-2.02, 5.774, 7.429], [-5.717, 5.786, 7.451], [-9.616, 9.657, 7.569], [-9.585, 13.442, 7.643], [-1.978, 3.758, 8.708], [-5.678, 7.746, 8.779], [-5.813, 11.518, 8.825], [-1.955, 7.712, 8.867], [1.977, 3.902, 8.955], [-9.534, 11.52, 9.088], [-3.788, 11.16, 9.934], [-0.043, 6.724, 10.018], [-0.163, 4.365, 10.029], [-3.761, 5.674, 10.179], [-3.803, 8.616, 10.262], [0.033, 0.065, 10.444], [-7.515, 11.424, 10.52], [-8.52, 13.522, 11.696], [-7.4, 9.302, 11.72], [-6.132, 13.082, 12.05], [0.573, 1.811, 12.04], [-5.209, 7.461, 12.13], [-1.48, 4.093, 12.14], [1.621, 4.726, 12.252], [-2.169, 8.729, 12.31], [-0.18, 7.281, 12.343], [-4.529, 10.482, 12.493], [-3.242, 5.84, 13.25], [-9.085, 11.499, 13.304], [-6.282, 8.636, 14.112], [-0.387, 2.892, 14.15], [2.01, 2.331, 14.236], [-8.665, 9.137, 14.303], [-0.821, 5.374, 14.256], [-3.821, 8.113, 14.398], [-5.744, 6.263, 14.501], [0.079, 0.456, 14.391], [-6.807, 10.998, 14.536], [-2.758, 3.428, 14.485], [-7.194, 13.418, 14.673], [-1.382, 7.709, 14.735], [1.47, 4.712, 15.297], [-4.347, 10.559, 15.408], [-7.198, 9.362, 16.617], [-1.199, 3.807, 16.539], [-5.94, 12.23, 16.61], [-0.149, 6.415, 16.569], [-2.683, 8.909, 16.62], [3.141, 3.139, 16.553], [-5.32, 7.83, 16.616], [0.453, 2.026, 16.543], [-9.101, 11.509, 16.581], [-3.313, 5.768, 16.582], [-4.265, 10.592, 17.904], [1.51, 4.801, 17.813], [-7.185, 13.428, 18.486], [-1.392, 7.686, 18.473], [1.948, 2.391, 18.696], [-3.802, 8.158, 18.809], [0.057, 0.448, 18.749], [-5.728, 6.232, 18.799], [-6.686, 11.016, 18.774], [-0.923, 5.275, 18.742], [-8.635, 9.117, 18.825], [-2.84, 3.35, 18.737], [-6.214, 8.626, 19.117], [-0.45, 2.855, 19.031], [-9.067, 11.54, 19.674], [-3.353, 5.724, 19.697], [-8.127, 14.189, 20.909], [-2.255, 8.546, 20.981], [0.859, 1.614, 20.892], [-4.931, 7.351, 21.003], [-7.469, 9.896, 20.986], [-1.665, 4.163, 20.909], [-6.328, 12.564, 20.995], [-0.614, 6.747, 20.943], [1.506, 4.797, 20.894], [-4.293, 10.547, 20.998]]}, "structure_relaxed_in_r2scan": {"lattice_angstrom": [[3.846, 3.846, 0.0], [-11.539, 11.539, 0.0], [3.984, -7.663, 38.96]], "species": ["Zn", "Zn", "Zn", "Zn", "Zn", "Zn", "Zn", "Zn", "Zn", "Zn", "Zn", "Zn", "Zn", "Zn", "Zn", "Zn", "Y", "Zn", "Zn", "Y", "Zn", "Zn", "Zn", "Zn", "Zn", "Zn", "Zn", "Si", "Si", "Si", "Si", "Si", "Si", "Si", "Si", "Si", "Si", "Si", "Si", "Si", "Si", "Si", "Si", "Si", "Si", "Si", "Si", "Si", "Si", "Si", "Si", "Si", "Si", "Si", "Si", "Si", "Si", "Si", "Si", "Si", "Si", "Si", "Si", "Si", "Si", "Si", "Si", "Si", "Si", "Si", "Si", "Si", "Si", "Si", "Si", "Si", "Si", "Si", "Si", "Si", "Si", "Si", "Si", "Si", "Si", "Si", "Si", "Si", "Si", "Si", "Si", "Si", "Si", "Si", "Si", "Si", "Si", "Si", "Si", "Si", "Si", "Si", "Si", "Si", "Si", "Si", "Si", "Si", "Si", "Si", "Si", "Si", "Si", "Si", "Si", "Si", "Si", "Si", "Si", "Si", "Si", "Si", "Si", "Si", "Si", "Si", "Y", "Si", "Si", "Si", "Zn", "Zn", "Zn", "Zn", "Zn", "Zn", "Y", "Zn", "Zn", "Y", "Zn", "Zn", "Zn", "Zn", "Zn", "Zn", "Zn", "Zn", "Zn", "Zn", "Zn", "Zn", "Zn", "Zn", "Zn", "Zn", "Zn", "Zn", "Zn", "Zn", "Zn", "Zn", "Zn", "Zn", "Y", "Y", "Zn", "Zn", "Zn", "Zn", "Zn", "Zn", "Zn", "Zn", "Zn", "Zn", "Zn", "Zn", "Zn", "Zn", "Zn", "Zn", "Zn", "Zn", "Zn", "Zn", "Zn", "Zn", "Zn", "Zn", "Y", "Y"], "cartesian_positions_angstrom": [[-1.342, 7.818, -16.759], [-7.251, 13.453, -16.704], [-4.421, 10.459, -16.296], [1.294, 4.672, -16.18], [-3.899, 8.023, -15.91], [-6.818, 11.003, -15.892], [-1.102, 5.226, -15.81], [-0.154, 0.47, -15.698], [-5.869, 6.28, -15.782], [-2.898, 3.257, -15.684], [-8.709, 8.998, -15.645], [-9.26, 11.441, -15.649], [1.835, 2.352, -15.588], [-3.502, 5.644, -15.292], [-6.276, 8.723, -14.92], [-0.519, 2.849, -14.668], [-1.655, 7.558, -13.859], [-5.283, 11.037, -13.734], [0.657, 5.483, -13.721], [-7.275, 13.43, -13.666], [-8.048, 10.462, -13.562], [-10.115, 12.385, -13.442], [-4.483, 8.572, -13.264], [-6.577, 6.724, -13.202], [-2.456, 4.135, -13.152], [1.714, 3.308, -12.997], [-4.193, 6.064, -12.792], [-0.383, 4.006, -11.805], [3.736, 3.92, -11.737], [-6.909, 11.431, -11.508], [-4.408, 11.446, -11.436], [-0.57, 7.755, -11.268], [-3.093, 7.719, -11.288], [-0.08, 2.023, -10.409], [-7.584, 13.485, -10.374], [-7.642, 9.563, -10.236], [-0.08, 5.732, -10.188], [-3.848, 9.598, -10.081], [-3.851, 5.818, -10.022], [-9.615, 13.468, -9.057], [1.916, 5.776, -8.912], [-9.589, 9.679, -8.895], [-5.785, 9.515, -8.778], [-5.787, 5.862, -8.718], [-1.909, 5.71, -8.726], [1.943, 3.819, -7.587], [-9.625, 11.602, -7.551], [-5.781, 11.555, -7.546], [-1.917, 7.699, -7.461], [-1.922, 3.778, -7.437], [-5.793, 7.708, -7.33], [-7.757, 7.695, -6.094], [-7.703, 11.555, -6.158], [-3.847, 3.841, -6.1], [-3.823, 7.696, -6.083], [-11.544, 11.543, -6.162], [0.038, 3.829, -6.144], [-7.693, 9.616, -4.76], [-7.693, 13.462, -4.76], [-3.846, 5.77, -4.76], [-3.846, 9.616, -4.76], [0.0, 1.923, -4.76], [0.0, 5.77, -4.76], [-5.77, 5.77, -3.4], [-5.77, 9.616, -3.4], [-1.923, 1.923, -3.4], [-1.923, 5.77, -3.4], [-9.616, 9.616, -3.4], [-9.616, 13.462, -3.4], [-5.77, 7.693, -2.04], [-5.77, 11.539, -2.04], [-1.923, 3.846, -2.04], [-1.923, 7.693, -2.04], [-9.616, 11.539, -2.04], [1.923, 3.846, -2.04], [-3.846, 3.846, -0.68], [-3.846, 7.693, -0.68], [-11.539, 11.539, -0.68], [0.0, 3.846, -0.68], [-7.693, 7.693, -0.68], [-7.693, 11.539, -0.68], [-3.846, 5.77, 0.68], [-3.846, 9.616, 0.68], [0.0, 1.923, 0.68], [0.0, 5.77, 0.68], [-7.693, 9.616, 0.68], [-7.693, 13.462, 0.68], [-1.923, 1.923, 2.04], [-1.923, 5.77, 2.04], [-9.616, 9.616, 2.04], [-9.616, 13.462, 2.04], [-5.77, 5.77, 2.04], [-5.77, 9.616, 2.04], [-1.923, 3.846, 3.4], [-1.923, 7.693, 3.4], [-9.616, 11.539, 3.4], [1.923, 3.846, 3.4], [-5.77, 7.693, 3.4], [-5.77, 11.539, 3.4], [-11.539, 11.539, 4.76], [0.0, 3.846, 4.76], [-7.693, 7.693, 4.76], [-7.693, 11.539, 4.76], [-3.846, 3.846, 4.76], [-3.846, 7.693, 4.76], [0.076, 1.915, 6.138], [-0.016, 5.769, 6.121], [-7.76, 9.616, 6.108], [-7.705, 13.477, 6.176], [-3.884, 5.763, 6.046], [-3.87, 9.62, 6.121], [-5.832, 9.655, 7.416], [1.953, 5.696, 7.401], [-2.023, 5.767, 7.416], [-5.747, 5.785, 7.44], [-9.633, 9.664, 7.557], [-9.592, 13.439, 7.639], [-2.0, 3.77, 8.699], [-5.7, 7.746, 8.767], [-5.846, 11.536, 8.831], [-2.02, 7.687, 8.846], [1.97, 3.906, 8.935], [-9.552, 11.521, 9.077], [-3.812, 11.152, 9.911], [-0.058, 6.729, 9.962], [-0.164, 4.354, 10.007], [-3.868, 5.653, 10.205], [-3.837, 8.6, 10.234], [0.013, 0.097, 10.419], [-7.558, 11.408, 10.504], [-8.499, 13.526, 11.656], [-7.398, 9.3, 11.729], [-6.138, 12.995, 12.144], [0.594, 1.823, 12.025], [-5.093, 7.505, 12.201], [-1.457, 4.088, 12.151], [1.63, 4.722, 12.245], [-2.056, 8.803, 12.343], [-0.159, 7.244, 12.306], [-4.422, 10.454, 12.507], [-3.276, 5.789, 13.279], [-9.054, 11.522, 13.348], [-6.239, 8.651, 14.137], [-0.374, 2.884, 14.166], [2.027, 2.348, 14.224], [-8.621, 9.15, 14.3], [-0.837, 5.377, 14.256], [-3.767, 8.11, 14.408], [-5.707, 6.288, 14.567], [0.102, 0.46, 14.396], [-6.735, 11.017, 14.505], [-2.742, 3.412, 14.487], [-7.174, 13.423, 14.667], [-1.35, 7.721, 14.747], [1.488, 4.729, 15.306], [-4.276, 10.625, 15.427], [-7.13, 9.416, 16.625], [-1.183, 3.807, 16.559], [-5.936, 12.216, 16.62], [-0.14, 6.416, 16.576], [-2.671, 8.904, 16.643], [3.154, 3.137, 16.555], [-5.278, 7.846, 16.636], [0.49, 2.042, 16.553], [-9.087, 11.501, 16.593], [-3.291, 5.762, 16.597], [-4.278, 10.562, 17.929], [1.503, 4.779, 17.842], [-7.166, 13.436, 18.496], [-1.376, 7.685, 18.489], [1.961, 2.385, 18.702], [-3.784, 8.14, 18.837], [0.062, 0.451, 18.757], [-5.723, 6.229, 18.821], [-6.684, 11.018, 18.816], [-0.914, 5.278, 18.769], [-8.624, 9.118, 18.81], [-2.818, 3.335, 18.733], [-6.198, 8.626, 19.104], [-0.431, 2.857, 19.058], [-9.052, 11.555, 19.688], [-3.34, 5.722, 19.702], [-8.101, 14.212, 20.916], [-2.208, 8.586, 21.002], [0.862, 1.592, 20.917], [-4.946, 7.349, 21.014], [-7.477, 9.867, 20.993], [-1.676, 4.149, 20.931], [-6.352, 12.53, 21.018], [-0.608, 6.739, 20.961], [1.517, 4.794, 20.915], [-4.304, 10.525, 21.018]]}}], "notes_on_the_results": {"notes": ["the search could add or remove atoms at the chemical potentials given, as if from a reservoir, and the interface energy includes what that gained; had the two crystals been their only source, with pure elements left over, the same cells would give 1.34 J/m², or less if those elements reacted in turn"]}, "run_times": ["structure search with the learned potential PET-MAD, 3 runs (142 to 211 atoms): 524 to 1,467 s each on 16 vCPUs (AMD EPYC, Intel Xeon).", "r²SCAN relaxation in our DFT code, 3 runs (142 to 211 atoms): 259 to 446 s each on 16 vCPUs (AMD EPYC, Intel Xeon).", "r²SCAN single point in our DFT code (142 atoms): 510 s on 16 vCPUs (AMD EPYC).", "r²SCAN single point in our DFT code (211 atoms): 126 s on 60 vCPUs (Intel Xeon).", "r²SCAN single point in our DFT code (192 atoms): 285 s on 16 vCPUs (AMD EPYC)."]}